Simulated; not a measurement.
{"formula": "Fe2O(SO4)2", "space_group": "C2/m", "property": "dielectric response", "method": {"name": "r²SCAN+U (U = 2.5 eV on Fe) finite displacements for the vibrations and the Born charges, by forces and Berry phases, and HSE06 perturbation theory for the electronic permittivity, at 0 K, in its magnetic order and averaged over that order's domains", "program": "dft", "known_error": "In our tests of this method on magnetic insulators in which HSE06 gave a value, most of them with a U, the electronic permittivity was typically 5% from the measured one (12 crystals, whose mean errors reached 10%), and the static one typically 7% (15, many measured at room temperature, whose mean errors reached 21%)."}, "notes": ["Perturbation theory here doesn't take r²SCAN with spin, so the electronic permittivity is HSE06's, on the same structure.", "The indices and the reflectance, at normal incidence, hold well below the gap and above the vibrations, and the polarisability is by Clausius and Mossotti's relation. A single permittivity is a mean over directions, and the single index and the reflectance follow from the mean electronic permittivity. The principal indices are listed lowest first, and the birefringence is their spread.", "Tensors have x along a and y in the plane of a and b, and a Born tensor is that of the atom at its site's listed position, with a row for each direction of the field. An element's sites are numbered in the structure's order.", "The listed frequencies are harmonic, at Γ and transverse, with each degenerate set given once. Stability away from Γ wasn't calculated.", "The remaining notes are on the crystal's structure and ground state.", "In our tests on oxides, the gap in r²SCAN with a U missed measured ones by 0.5 eV on average, and was about as often too wide as too narrow.", "r²SCAN+U can choose the wrong magnetic order, or give one to a crystal that really has none."], "caution": "Some of these results are doubtful; see the notes after them.", "values": {"static_permittivity": 9.16, "electronic_permittivity": 3.37, "ionic_permittivity": 5.79, "refractive_index": 1.84, "principal_refractive_indices": [1.813, 1.825, 1.867], "birefringence": 0.054, "reflectance_below_the_gap": 0.087, "electronic_polarisability_Å3_per_formula_unit": 16.4, "static_permittivity_tensor": [[7.88, 0, 0.63], [0, 10.5, 0], [0.63, 0, 9.1]], "electronic_permittivity_tensor": [[3.31, 0, 0.06], [0, 3.33, 0], [0.06, 0, 3.46]], "born_charges_e": [{"site": "Fe1", "mean": 4.0, "tensor": [[3.92, 0, -0.09], [0, 4.06, 0], [0.05, 0, 4.03]]}, {"site": "Fe2", "mean": 3.7, "tensor": [[3.55, 0, -0.07], [0, 4.04, 0], [0, 0, 3.52]]}, {"site": "S1", "mean": 4.46, "tensor": [[3.79, 0, 0.28], [0, 4.84, 0], [-0.91, 0, 4.75]]}, {"site": "S2", "mean": 4.5, "tensor": [[4.76, 0, -0.32], [0, 4.8, 0], [-0.14, 0, 3.92]]}, {"site": "O1", "mean": -1.79, "tensor": [[-1.03, 0, -0.41], [0, -1.01, 0], [-0.08, 0, -3.34]]}, {"site": "O2", "mean": -2.05, "tensor": [[-2.28, 0, -0.16], [0, -0.99, 0], [-0.56, 0, -2.89]]}, {"site": "O3", "mean": -1.76, "tensor": [[-2.58, 0, -1.04], [0, -1.02, 0], [-1.0, 0, -1.69]]}, {"site": "O4", "mean": -1.67, "tensor": [[-2.6, 0, 0.4], [0, -1.03, 0], [0.94, 0, -1.4]]}, {"site": "O5", "mean": -1.89, "tensor": [[-2.48, 0, 0.91], [0, -1.0, 0], [0.79, 0, -2.19]]}, {"site": "O6", "mean": -1.88, "tensor": [[-1.55, -1.1, 0.13], [-0.96, -3.16, 0.21], [0.05, 0.19, -0.92]]}, {"site": "O7", "mean": -1.87, "tensor": [[-0.98, 0.24, 0.13], [0.41, -3.18, -0.81], [0.4, -1.17, -1.44]]}], "infrared_active_frequencies_cm-1": [14, 111, 129, 136, 168, 178, 197, 200, 205, 239, 247, 305, 307, 319, 326, 327, 391, 416, 456, 490, 515, 571, 578, 613, 623, 627, 649, 663, 973, 1036, 1080, 1102, 1117, 1139, 1159, 1208], "permittivity_that_each_adds": [0.15, 0.42, 0.39, 0.0, 0.11, 0.03, 0.41, 0.24, 0.5, 0.16, 0.09, 0.16, 0.44, 0.99, 0.0, 0.17, 0.0, 0.0, 0.4, 0.04, 0.02, 0.0, 0.0, 0.03, 0.04, 0.04, 0.0, 0.17, 0.14, 0.03, 0.06, 0.11, 0.14, 0.16, 0.06, 0.06], "other_optical_frequencies_cm-1": [70, 81, 103, 109, 114, 119, 147, 160, 170, 189, 191, 226, 230, 259, 278, 318, 320, 331, 346, 415, 420, 420, 480, 489, 579, 589, 617, 621, 642, 649, 756, 998, 1034, 1084, 1091, 1113, 1133, 1135, 1170], "highest_polar_longitudinal_frequency_cm-1": 1288}, "structure": {"cell": {"a": 12.9, "b": 6.359, "c": 10.021, "beta": 130.92}, "sites": [["Fe", "4i", 0.0517, 0, 0.4056], ["Fe", "4i", 0.3009, 0, 0.8549], ["S", "4i", 0.1644, 0, 0.0314], ["S", "4i", 0.3922, 0, 0.6267], ["O", "4i", 0.0328, 0, 0.8499], ["O", "4i", 0.124, 0, 0.6474], ["O", "4i", 0.2423, 0, 0.4844], ["O", "4i", 0.2804, 0, 0.0326], ["O", "4i", 0.4271, 0, 0.8023], ["O", "8j", 0.047, 0.3155, 0.3865], ["O", "8j", 0.1745, 0.1864, 0.1262]], "relaxed_in": "r²SCAN+U (U = 2.5 eV on Fe)", "starting_structure": "a calculated one from the Materials Cloud three-dimensional crystals database, as copied in the data set Massive Atomic Diversity"}, "ground_state": {"method": "r²SCAN+U", "program": "dft", "energy_above_hull_meV_per_atom": 5, "magnetic_order": "antiferromagnetic"}, "notes_on_the_results": {"notes": ["Of the 5.79 that the ions add to the mean permittivity, 0.99 comes from the vibration at 319 cm⁻¹ (kinetic energy 66% O and 33% Fe) and 0.50 from that at 205 cm⁻¹ (75% O and 22% Fe). The lowest vibration that adds 0.1 or more is at 14 cm⁻¹ (84% O and 14% Fe), and adds 0.15. The polar vibrations' mean frequency, weighted by what each adds and taken over inverse squares, is 80 cm⁻¹.", "The lowest optical vibration's kinetic energy is 84% O and 14% Fe, and the highest one's 60% O and 40% S.", "The lowest frequency is too near zero to tell whether the crystal would distort, since for such a vibration a real one under 20 cm⁻¹ can't be told from an imaginary one.", "The structure's symmetry forbids piezoelectricity.", "For comparison, the crystal was relaxed again and calculated wholly in PBEsol, with a U of 3.5 eV on Fe. Its volume there is 1.7% larger. That gives a mean electronic permittivity of 4.18 and a static one of 10.3, with the lowest vibration at 16 cm⁻¹. That relaxation, and any run in PBEsol with phonons or Berry phases, count in this record's times, but not in its values."]}, "run_times": {"this_property": ["r²SCAN+U finite-difference Γ-point phonons with their ground state (52 atoms, 30 k-points, spin-polarised): 3.2 h on 16 vCPUs (AMD EPYC).", "r²SCAN+U single point with Berry-phase polarisation, 79 runs (52 atoms, 48 k-points, spin-polarised): 7.5 to 16 min each on 16 vCPUs (AMD EPYC), summing to 12 h.", "HSE06 single point (52 atoms, 12 k-points, spin-polarised): 2.0 min on 16 vCPUs (AMD EPYC).", "HSE06 DFPT permittivity and Born charges with their ground state (52 atoms, 12 k-points, spin-polarised): 55 min on 32 vCPUs (AMD EPYC).", "PBEsol+U single point, 2 runs (52 atoms, spin-polarised): 16 s (18 k-points) and 33 s (72 k-points) on 16 vCPUs (AMD EPYC).", "PBEsol+U relaxation (52 atoms, 18 k-points, spin-polarised, 8 steps): 31 s on 16 vCPUs (AMD EPYC).", "PBEsol+U single point with band energies, 3 runs (52 atoms, 72 k-points, spin-polarised): from 53 s (bands at 15 k-points) to 1.7 min (bands at 84 k-points) on 16 vCPUs (AMD EPYC), summing to 3.9 min.", "PBEsol+U DFPT Γ-point phonons, permittivity and Born charges with their ground state (52 atoms, 30 k-points, 48-point k-mesh for the field's response in a reduced basis, spin-polarised): 3.2 h on 32 vCPUs (AMD EPYC).", "Together these used 384 vCPU-hours."]}}